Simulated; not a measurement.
{"formula": "MgZn2N2", "space_group": "P-3m1", "property": "electric field gradients and quadrupole couplings", "method": {"name": "r²SCAN", "program": "dft", "known_error": "In our tests on 74 crystals, 83 quadrupole couplings of various elements lay typically 10% from the measured ones, and within 25% four times in five, though small ones can be far off."}, "notes": ["The gradients are for atoms at rest. Vzz is the tensor's principal value of largest size. A coupling is the size of eQVzz/h, for the isotope's tabulated quadrupole moment Q (Stone, IAEA, INDC(NDS)-0833, 2021)."], "structure": {"cell": {"a": 3.309, "c": 5.728}, "sites": [["Mg", "1a", 0, 0, 0], ["Zn", "2d", "1/3", "2/3", 0.3478], ["N", "2d", "1/3", "2/3", 0.7664]], "relaxed_in": "r²SCAN", "starting_structure": "a calculated one from the Alexandria database"}, "values": {"sites": {"Mg": {"Vzz_1e21_V_per_m2": 0.175, "asymmetry": 0.0, "isotope": "25Mg", "quadrupole_coupling_size_MHz": 0.84, "highest_NQR_line_MHz": 0.252}, "Zn": {"Vzz_1e21_V_per_m2": 7.71, "asymmetry": 0.0, "isotope": "67Zn", "quadrupole_coupling_size_MHz": 22.7, "highest_NQR_line_MHz": 6.82}, "N": {"Vzz_1e21_V_per_m2": 0.93, "asymmetry": 0.0, "Vzz_axis": "along c", "isotope": "14N", "quadrupole_coupling_size_MHz": 0.461, "highest_NQR_line_MHz": 0.346}}}, "ground_state": {"method": "r²SCAN", "program": "dft", "energy_above_hull_meV_per_atom": 30, "magnetic_order": "none"}, "notes_on_the_results": {"notes": ["By Löwdin's projections, N's p orbital along the axis of Vzz holds 1.62 electrons, and the two across it 1.65 each on average. These counts move charge from anions to cations, so they compare only between sites with like neighbours, and to about 0.03 electron. So small an imbalance says little about the gradient.", "The remaining notes are on the crystal's structure and ground state.", "At its size, the gap in r²SCAN is typically 20 to 40% too narrow, by our tests, and can be under half the real one."]}, "run_times": {"this_property": ["r²SCAN single point with electric field gradients (5 atoms, 847 k-points): 5 s on 4 vCPUs (Intel Xeon).", "r²SCAN single point (5 atoms, 847 k-points): 5 s on 4 vCPUs (Intel Xeon).", "Together these used 40 vCPU-seconds."]}}